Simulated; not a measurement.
{"formula": "ZrTaGe2Sb2", "space_group": "P4mm", "property": "relaxed structure and formation energy", "method": {"name": "r²SCAN", "program": "dft", "known_error": "On compounds other than oxides and halides in our tests, it missed measured formation enthalpies by 0.06 eV per atom and volumes by 1.6% on average. Its competing phases and elements may have used any of our builds. Put on one zero, their energies agreed within 0.13 meV per atom in nine of ten, but about one magnetic run in fifty ended in another state."}, "notes": ["A learned potential took the relaxation's first steps, and DFT finished it. No distortion of lower symmetry was looked for, except any that an order of spins or orbitals brings, so the crystal may be unstable against one.", "The values with spin–orbit coupling rest on a further run, with no atom moved. All the others leave it out.", "The hull is built from a list of measured and predicted phases of these elements, in the same method. Most of those were relaxed by a learned potential and then loosely by DFT, which in a few left the potential's cell as it was.", "In our tests the cohesive energies of 22 transition metals missed by 0.4 eV per atom on average, and a compound carries its elements' errors in proportion.", "The states at the Fermi level are averaged over about 0.1 eV.", "A label such as Sb1 counts that element's sites, in the structure's order.", "Our list of phases has no other structure of this formula, so none was compared."], "structure": {"cell": {"a": 3.773, "c": 8.454}, "sites": [["Zr", "1a", 0, 0, 0], ["Ta", "1b", 0.5, 0.5, 0.4945], ["Ge", "2c", 0.5, 0, 0.2556], ["Sb", "1a", 0, 0, 0.6313], ["Sb", "1b", 0.5, 0.5, 0.8529]], "relaxed_in": "r²SCAN", "before_relaxation": {"source": "a calculated one from the Open Quantum Materials Database", "space_group": "P4mm", "cell": {"a": 3.784, "c": 8.463}, "sites": [["Zr", "1a", 0, 0, 0], ["Ta", "1b", 0.5, 0.5, 0.4946], ["Ge", "2c", 0.5, 0, 0.2547], ["Sb", "1a", 0, 0, 0.6313], ["Sb", "1b", 0.5, 0.5, 0.8542]]}}, "values": {"formation_energy_eV_per_atom": -0.433, "energy_above_hull_meV_per_atom": 15, "cohesive_energy_eV_per_atom": 4.85, "band_gap_eV": 0.0, "states_at_fermi_level_per_eV_per_atom": 0.27, "unenhanced_sommerfeld_coefficient_mJ_per_K2_per_mol_of_atoms": 0.64, "density_g_per_cm3": 9.12, "volume_Å3_per_atom": 20.06, "magnetic_order": "none", "formation_energy_with_spin_orbit_eV_per_atom": -0.434, "band_gap_with_spin_orbit_eV": 0.0, "states_at_fermi_level_with_spin_orbit_per_eV_per_atom": 0.24, "dimensions_of_bonding": 3, "is_polar": true, "nearest_neighbours_Å": {"Ge–Ge": 2.67, "Ta–Ge": 2.76, "Zr–Ge": 2.87, "Ta–Sb": 2.91, "Zr–Sb": 2.94}, "neighbours": {"Zr": "4 Ge at 2.87 Å and 5 Sb (4 at 2.94 and 1 at 3.12 Å)", "Ta": "4 Ge at 2.76 Å and 5 Sb (4 at 2.91 and 1 at 3.03 Å)", "Ge": "4 Ge at 2.67 Å, 2 Ta at 2.76 Å and 2 Zr at 2.87 Å", "Sb1": "4 Ta at 2.91 Å, 1 Zr at 3.12 Å and 4 Sb at 3.26 Å", "Sb2": "4 Zr at 2.94 Å, 1 Ta at 3.03 Å and 4 Sb at 3.26 Å"}, "shortest_distances_of_other_pairs_Å": {"Ge–Sb": 3.69, "Zr–Zr": 3.77, "Ta–Ta": 3.77}, "lowest_mixture_of_other_formulas": [{"formula": "Zr2Ta3Ge4", "space_group": "P2_1/c", "share_of_atoms": 0.5, "formation_energy_eV_per_atom": -0.677, "structure_is_from": "Alexandria"}, {"formula": "Sb", "share_of_atoms": 0.264}, {"formula": "Zr4Ge3Sb5", "space_group": "Pmm2", "share_of_atoms": 0.167, "formation_energy_eV_per_atom": -0.658, "structure_is_from": "our own calculations"}, {"formula": "Ge", "share_of_atoms": 0.069}], "energy_above_that_mixture_meV_per_atom": 15}, "notes_on_the_results": {"notes": ["The formation energy is relative to ω-Zr (lower in r²SCAN than its usual form), bcc Ta, diamond Ge and rhombohedral Sb.", "No lower state came from starting with parallel or opposed spins."]}, "run_times": {"relaxation_and_ground_state": ["The learned potential PET-MAD, first guess at the structure, which DFT may not use (6 atoms): 12 s on 4 vCPUs (AMD EPYC).", "r²SCAN single point, 12 runs: from 9 s (6 atoms, 294 k-points, light settings) to 40 s (12 atoms, 150 k-points, spin-polarised, light settings) on 4 vCPUs (AMD EPYC), summing to 3.9 min.", "r²SCAN relaxation (6 atoms, 294 k-points, 6 steps): 19 s on 4 vCPUs (AMD EPYC).", "r²SCAN single point with band energies (6 atoms, 384 k-points, bands at 186 k-points): 21 s on 4 vCPUs (AMD EPYC).", "r²SCAN single point with density of states (6 atoms, 144 k-points, 1,152-point k-mesh for the density of states): 17 s on 4 vCPUs (AMD EPYC).", "r²SCAN+SOC single point with density of states (6 atoms, 144 k-points, 1,152-point k-mesh for the density of states): 17 s on 16 vCPUs (AMD EPYC).", "Together these used 25 vCPU-minutes."]}}